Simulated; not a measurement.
{"material": "amorphous Ge₁₇Se₈₃", "family": "infrared chalcogenide glasses", "design": {"base": "Se", "second": "Ge", "second_percent": 17, "third": null, "third_percent": 0, "fourth": null, "fourth_percent": 0}, "nominal_atomic_percent": {"Ge": 17.0, "Se": 83.0}, "method": "One cell of this glass, which learned potentials quenched from the melt and DFT then relaxed. One cell's values scatter about the glass's. The melts were cooled under a load, which was chosen to bring six trial glasses near their measured densities. So fast a quench leaves more disorder than a real glass has, and the composition may really crystallise or unmix. VASP then calculated the cells in r²SCAN+rVV10 at one k-point, without spin. A cell counts as relaxed if no force is over 0.15 eV/Å. A learned potential proposes how the ions follow a strain or a field, and directions in which it slides are pinned. That can leave one cell's modulus a fifth too high. The moduli are Voigt's averages, an upper bound. Neighbours are counted within 0.4 Å of the sum of their covalent radii but not across four-membered rings, and their means are over the atoms. The mean bond length averages each kind of bond's median. The formation energy is from the elements' crystals and molecules, whose runs had their own cutoff and k-meshes, with no correction. The electrons' responses are plain r²SCAN's. The spectrum is of independent electrons on a finer mesh, with the empty bands raised by HSE06's shift. Tauc's line is fitted where α is 100,000 to 400,000 per cm. The index is at 1550 nm, from that spectrum alone. The index leaves out the defects' absorption, below the Tauc gap or under 0.25 eV in r²SCAN. A nearly gapless cell's index can be a fifth from the others'.", "check_against_measurements": {"summary": "Against measurements on chalcogenide films and glasses, this method's mean error, and its root-mean-square error in a change, were: density 3% low and 4% (32 cases, and 1 with no value); Young's modulus 14% low and 20% (32 cases); index 7% high and 11% (18 cases); dielectric constant κ 4% high and 24% (8 cases, and 2 with no value); Tauc gap 22% low and 29% (27 cases). Over amorphous materials of all sorts, they were 1% high and 2% for 50 bond lengths, and 1% high and 13% for 53 coordination numbers. Between like materials the Tauc gap did no better than predicting no change. There were too few cases to judge dielectric constant κ. No formation energy or thermal conductivity was compared.", "properties": {"density": {"bar": "met", "least_change_taken_as_resolved": "10%"}, "Young's modulus": {"bar": "missed, with an error in a change of 20%, against a bar of 13% and 44% for predicting no change", "least_change_taken_as_resolved": "22%"}, "refractive index": {"bar": "missed, with an error in a change of 11%, against a bar of 3.5% and 22% for predicting no change", "least_change_taken_as_resolved": "13%"}, "mean bond length": {"bar": "missed, with an error in a change of 2.7% among films, against a bar of 2% and 22% for predicting no change", "least_change_taken_as_resolved": "4%"}, "mean coordination number": {"bar": "missed, with an error in a change of 13% (15% among films), against a bar of 10% and 69% for predicting no change", "least_change_taken_as_resolved": "17%"}}, "failed": {"Tauc gap, between like materials": "an error in a change of 29%, against a bar of 9% and 24% for predicting no change"}}, "atoms_in_the_cell": {"Ge": 17, "Se": 83}, "density_g_per_cm3": 4.134, "youngs_modulus_gpa": 12.157, "mean_coordination": 2.36, "mean_bond_length_angstrom": 2.374, "formation_energy_ev_per_atom": -0.062, "static_dielectric_constant": 7.783, "refractive_index": 2.494, "tauc_gap_ev": 1.614, "bulk_modulus_gpa": 9.932, "shear_modulus_gpa": 4.69, "electronic_dielectric_constant": 6.227, "hse06_gap_between_levels_at_gamma_ev": 1.999, "failures": [], "structure_from_the_learned_potential": {"cubic_cell_side_angstrom": 14.577, "positions_angstrom": {"Ge": [[5.703, 3.591, 13.447], [13.208, 3.481, 4.43], [10.851, 11.563, 9.163], [13.076, 1.643, 11.425], [1.981, 1.673, 10.136], [3.694, 6.015, 6.908], [13.668, 14.55, 4.339], [0.9, 9.673, 0.083], [7.041, 4.566, 6.916], [1.688, 14.569, 1.842], [0.804, 6.327, 4.99], [11.091, 3.805, 13.334], [3.425, 13.274, 8.818], [3.544, 11.796, 1.147], [11.366, 5.219, 1.812], [9.291, 5.328, 8.84], [13.322, 8.186, 2.651]], "Se": [[11.328, 0.467, 4.262], [3.791, 10.809, 10.538], [12.202, 13.325, 13.708], [3.521, 2.799, 2.358], [13.315, 8.723, 0.353], [1.176, 8.231, 6.37], [8.108, 11.721, 0.707], [7.072, 10.076, 11.53], [11.277, 2.507, 5.418], [0.417, 0.257, 11.268], [0.641, 11.33, 12.948], [11.433, 8.093, 8.047], [8.254, 0.492, 2.585], [2.639, 0.765, 8.041], [9.538, 3.771, 2.133], [2.598, 8.074, 14.179], [0.359, 1.893, 4.923], [6.113, 1.5, 1.88], [4.944, 4.355, 8.032], [8.141, 6.643, 7.213], [5.168, 12.627, 7.368], [13.396, 5.395, 5.807], [11.217, 0.394, 12.242], [12.938, 13.893, 7.639], [13.291, 10.032, 4.168], [3.711, 4.996, 1.559], [5.806, 1.903, 4.977], [9.8, 10.318, 3.038], [5.041, 7.822, 6.168], [6.303, 7.176, 13.924], [6.276, 1.394, 14.117], [3.996, 13.169, 11.13], [10.362, 2.298, 0.478], [1.87, 6.945, 8.205], [4.72, 12.699, 3.017], [5.485, 3.041, 11.124], [8.47, 5.465, 11.086], [14.217, 2.641, 8.196], [4.807, 7.94, 9.471], [14.247, 12.865, 5.909], [5.864, 9.581, 3.446], [9.36, 12.84, 10.531], [11.169, 6.003, 14.15], [13.329, 3.897, 2.109], [14.074, 13.745, 2.136], [2.663, 13.619, 14.513], [13.105, 12.349, 9.403], [3.875, 6.422, 11.093], [2.111, 11.29, 8.914], [2.649, 4.86, 5.121], [8.39, 11.744, 4.263], [11.883, 11.41, 2.887], [10.61, 9.32, 9.945], [11.55, 11.251, 13.071], [7.428, 7.902, 2.831], [3.55, 4.521, 13.861], [6.64, 14.404, 7.928], [7.382, 11.801, 9.92], [1.842, 10.468, 2.115], [8.397, 10.892, 6.424], [9.114, 13.822, 0.837], [2.994, 14.114, 3.817], [1.465, 2.264, 1.288], [4.844, 10.628, 14.126], [3.975, 8.442, 4.114], [11.633, 5.944, 8.909], [7.4, 0.358, 5.806], [6.829, 3.997, 4.631], [7.06, 8.271, 10.001], [3.761, 1.511, 11.735], [7.907, 8.304, 0.574], [1.971, 7.403, 11.972], [7.359, 5.054, 14.236], [0.759, 6.968, 2.743], [9.522, 3.376, 11.566], [8.634, 3.178, 8.028], [1.142, 3.813, 9.596], [11.244, 7.134, 3.167], [10.471, 12.012, 6.871], [13.443, 10.312, 11.844], [6.371, 12.364, 13.717], [12.192, 2.51, 9.379], [13.408, 3.476, 12.865]]}}, "structure_relaxed_by_dft": {"cubic_cell_side_angstrom": 14.626, "positions_angstrom": {"Ge": [[5.845, 3.59, 13.381], [13.093, 3.411, 4.3], [11.012, 11.672, 9.309], [13.333, 1.871, 11.301], [2.236, 1.583, 10.24], [3.604, 5.973, 6.894], [13.647, 14.495, 4.417], [0.819, 9.668, 14.479], [6.962, 4.545, 6.834], [1.681, 14.538, 1.92], [0.654, 6.249, 4.988], [11.17, 3.929, 13.194], [3.546, 13.146, 9.057], [3.475, 11.803, 1.038], [11.416, 5.295, 1.664], [9.278, 5.371, 8.675], [13.367, 8.24, 2.63]], "Se": [[11.294, 0.297, 4.266], [3.331, 10.82, 11.262], [12.576, 14.485, 14.03], [3.548, 2.71, 2.392], [13.255, 8.882, 0.357], [1.008, 8.112, 6.436], [7.979, 11.684, 1.02], [7.18, 9.992, 11.587], [11.136, 2.423, 5.242], [0.552, 0.38, 11.417], [0.502, 10.996, 12.501], [11.163, 8.163, 7.763], [8.386, 0.606, 2.58], [2.716, 0.527, 8.159], [9.521, 3.911, 1.918], [2.562, 8.075, 14.107], [0.167, 1.858, 4.988], [6.24, 1.314, 1.755], [4.907, 4.358, 8.041], [8.085, 6.642, 7.025], [5.374, 12.434, 7.728], [13.241, 5.312, 5.706], [11.416, 0.689, 12.092], [13.229, 14.022, 7.79], [13.322, 10.019, 4.239], [3.778, 4.85, 1.466], [5.564, 1.797, 5.066], [9.719, 10.233, 3.353], [4.843, 7.857, 6.155], [6.344, 7.23, 13.785], [6.57, 1.436, 14.058], [4.027, 13.189, 11.419], [10.362, 2.436, 0.285], [1.798, 6.842, 8.241], [4.724, 12.643, 2.896], [5.711, 2.988, 11.061], [8.501, 5.527, 10.944], [0.157, 2.976, 8.177], [4.856, 8.107, 9.423], [14.362, 12.875, 6.002], [5.737, 9.447, 3.286], [9.667, 12.612, 11.059], [11.272, 6.12, 14.057], [13.319, 3.865, 1.978], [14.134, 13.635, 2.24], [2.597, 13.708, 14.564], [13.232, 12.536, 9.593], [4.066, 6.497, 11.017], [2.16, 11.221, 9.199], [2.527, 4.798, 5.124], [8.326, 11.654, 4.612], [11.793, 11.342, 3.054], [10.54, 9.365, 9.739], [11.875, 12.288, 14.165], [7.341, 7.773, 2.716], [3.63, 4.346, 13.816], [6.742, 14.344, 7.994], [7.581, 11.925, 10.286], [1.729, 10.47, 1.912], [8.575, 10.986, 6.813], [9.181, 13.678, 1.012], [2.98, 13.918, 3.856], [1.394, 2.222, 1.518], [4.852, 10.656, 14.087], [3.872, 8.299, 4.003], [11.591, 6.072, 8.69], [7.209, 0.231, 5.763], [6.683, 3.809, 4.583], [7.135, 8.377, 9.866], [4.108, 1.318, 11.721], [7.896, 8.317, 0.518], [2.096, 7.366, 11.864], [7.439, 5.137, 14.12], [0.71, 6.949, 2.741], [9.66, 3.482, 11.367], [8.587, 3.184, 7.929], [1.629, 3.831, 9.81], [11.252, 7.204, 3.044], [10.449, 12.464, 7.159], [12.738, 11.0, 12.395], [6.452, 12.362, 13.889], [12.649, 2.765, 9.184], [13.524, 3.7, 12.779]]}}, "run_times": ["melt and quench on a learned NEP in LAMMPS, and an anneal on PET-MAD-S 1.6, 6 runs (100 atoms): 714 to 1,225 s each on 4 vCPUs (AMD EPYC, Intel Xeon).", "r²SCAN+rVV10 relaxation in VASP, 6 runs (100 atoms): 388 to 1,290 s each on 16 vCPUs (AMD EPYC, Intel Xeon).", "r²SCAN response to a field in VASP, 4 runs (100 atoms): 1,010 to 2,191 s each on 16 vCPUs (AMD EPYC, Intel Xeon).", "r²SCAN+rVV10 force constants in VASP, 4 runs (100 atoms): 502 to 687 s each on 16 vCPUs (AMD EPYC, Intel Xeon).", "r²SCAN+rVV10 elastic constants in VASP, 6 runs (100 atoms): 728 to 1,919 s each on 16 vCPUs (AMD EPYC, Intel Xeon).", "HSE06 levels in VASP, 4 runs (100 atoms): 165 to 263 s each on 16 vCPUs (AMD EPYC, Intel Xeon).", "r²SCAN optical spectrum in VASP, 4 runs (100 atoms): 446 to 645 s each on 16 vCPUs (AMD EPYC, Intel Xeon)."]}